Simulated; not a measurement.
{"formula": "Mg2RhPt5", "space_group": "Pbam", "property": "optical response and colour of a metal", "method": {"name": "r²SCAN", "program": "dft", "known_error": "In our tests on 21 metals, its reflectance near 633 nm missed the measured one by 4 percentage points in the median, but by 19 to 28 in copper, TiN and AuAl₂, and in an earlier test by 38 in VN."}, "notes": ["The spectrum is that of independent particles, without local fields or spin–orbit coupling. The free electrons' damping isn't calculated, but taken as 0.1 eV. The transitions between bands are smeared by 0.1 eV, and their lifetimes, which would smooth peaks and dips, are left out.", "A reflectance is a flat surface's at normal incidence, and the colour is that of its mirror reflection in daylight. They and ε are means over polarisations. The film is free-standing and has that mean ε, and the sunlight is AM1.5G. The sphere is far smaller than the wavelength, and a value for a range is a mean over photon energy.", "The lowest plasmon is taken as the first energy at which ε₁ rises through zero with an ε₂ under 2, or under 5 if that zero is sharp. The strongest peak of energy loss can lie far higher. Over 8 eV ε₁ often grazes zero, so the plasmon can be many eV wide, and another zero could have counted. Its energy hasn't been tested against measurement."], "structure": {"cell": {"a": 5.544, "b": 11.092, "c": 3.906}, "sites": [["Mg", "4g", 0.2504, 0.1256, 0], ["Rh", "2b", 0, 0, 0.5], ["Pt", "2d", 0, 0.5, 0.5], ["Pt", "4g", 0.2481, 0.8776, 0], ["Pt", "4h", -0.0002, 0.7519, 0.5]], "relaxed_in": "r²SCAN", "starting_structure": "a calculated one from the Alexandria database"}, "values": {"unscreened_plasma_energy_of_free_electrons_eV": 5.64, "least_unscreened_plasma_energy_over_polarisations_eV": 5.48, "polarisation_of_plasmon_and_onset": "none, as they are those of the mean ε", "lowest_plasmon_eV": 20.09, "interband_onset_eV": null, "reflectance_percent": {"450 nm": 66, "550 nm": 68, "633 nm": 70, "650 nm": 71}, "permittivity_at_633_nm": {"ε1": -15, "ε2": 23}, "interband_ε2": {"0.5 eV": 54, "0.75 eV": 42, "1 eV": 49, "1.25 eV": 41, "1.5 eV": 34, "2 eV": 21, "3 eV": 11, "5 eV": 4.7}, "plasmonic_quality_−ε1/ε2_at_633_nm": 0.67, "colour_CIELAB": {"L*": 86, "a*": 0, "b*": 2, "C*": 2}, "sunlight_absorbed_by_an_opaque_piece_percent": 28, "daylight_through_a_10_nm_film_percent": 19, "width_of_hyperbolic_range_eV": 0.0, "absorption_of_a_small_sphere_in_water_um2_per_um3": {"400 to 700 nm": 15, "700 to 1350 nm": 3.2}, "mean_interband_ε2_from_800_to_2500_nm": 43}, "ground_state": {"method": "r²SCAN", "program": "dft", "energy_above_hull_meV_per_atom": 15, "magnetic_order": "none"}, "notes_on_the_results": {"notes": ["The free electrons' plasma energy is 5.64 eV (5.6 along a, 5.5 along b and 5.9 along c). The mean ε₁ first rises through zero at 7.44 eV, but with an ε₂ of 3.6 that is too damped to count as a plasmon. With such a loss a zero counts only if its width is under a fifth of its energy, and this one's width is more than that energy. The lowest zero that is sharp, or has little loss, is the plasmon at 20.09 eV.", "The mean ε₂ of the transitions between bands is already over 1 at 0.3 eV, the lowest energy that is looked at, so no onset is given. A clear window, in which it stays under 1 just above the plasmon, is looked for only where the plasmon lies under 5 eV.", "At 633 nm, depending on the polarisation, it reflects 69% along a, 71% along b and 71% along c, a contrast of 2 points.", "Between 0.5 and 5 eV, a small sphere of it in water absorbs with its most prominent peak at 4.76 eV, where its cross-section for each volume is 102 μm² per μm³ and ε is −2.5 + 4.7i. The sphere's plasmon needs ε₁ near −3.5 and a small ε₂.", "From 7.25 eV to 7.53 eV, ε₁ is negative for one polarisation and positive for another. But to count as hyperbolic it has to be larger in size than ε₂ in both, and no such range is 0.05 eV wide. Within that stretch it comes nearest at 7.46 eV, where ε is 0.07 + 3.7i along a, 0.02 + 3.7i along b and −0.06 + 3.5i along c."]}, "run_times": {"this_property": ["r²SCAN single point with independent-particle optics (16 atoms, 252 k-points, 126-point k-mesh for the optics, 264 bands, k·p interpolation between the k-points): 9.1 min on 4 vCPUs (Intel Xeon)."]}}